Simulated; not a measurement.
{"step": "Si3H8* → SiH3SiH2SiH2* + H*", "covered_by": "Cl*, 10 in the cell, or 8.7 a nm²", "face": "NiSi₂(111)", "about": "Part of a network of reactions for the thermal atomic layer deposition of NiSi2 on itself. The slab was cut from the crystal at rev-vdW-DF2's lattice (a = 5.437 Å), and is 10.9 Å thick, with its lowest 50% of atoms held and Si outermost. In rev-vdW-DF2 it had the lowest surface energy of 18 endings of 9 low-index faces that aren't polar, each in its smallest cell, at chemical potentials midway between those of the film's equilibria with its two neighbouring solids. In rev-vdW-DF2's tests of this slab with Cl, CO and an adatom, a finer k-mesh than the energies' moved an energy of adsorption by up to 0.02 eV (2.5%), a wider cell (where the site was the same) by 0.009 eV (1.1%), and more held layers by 0.01 eV (1.2%), where the percentages are of those energies' mean size.", "method": "Plane-wave PAW DFT in our DFT code. rev-vdW-DF2 made the structures and vibrations, from starts that learned potentials proposed, and r²SCAN+rVV10, optB88-vdW and RPBE are single points on those structures. optB88-vdW is close kin to rev-vdW-DF2, so their agreement shows little. RPBE has no dispersion, so it binds large fragments too weakly, to the slab and to each other. A star marks what is adsorbed. Energies are electronic, with no zero-point energy unless they say so. PET-MAD ran with D3 dispersion. The slab is Ni36Si72, with its lowest 54 atoms held, in a cell of 1.15 nm² by 30 Å, with a dipole correction. Its k-mesh is 2×2 shifted for structures and 3×3 shifted for energies, which are extrapolated from a Gaussian smearing of 0.2 eV. Each energy had a search for lower electronic states. rev-vdW-DF2's also tested for a magnet, and the other methods have spin only where it found one. In a bond or a structure the slab's atoms are marked (s) and the layer's (l), and z is from the slab's highest atom under the layer alone. Atoms count as bonded within 1.22 times the sum of their covalent radii plus 0.1 Å, and hollows of different stacking aren't told apart. Wavenumbers are with the slab held still, so by the reduced mass the stretch of a bond to one of its atoms is too low, by up to about half where that atom is much the lighter. The layer is held still too, so the stretch of a heavy atom's bond to one of its light atoms can be several times too low. The layer's copies are spectators, and whatever the equation names is added to them. Every structure has that same count, which stay whole on the slab but are arranged anew, and its energy is taken against the layer alone, as its own search arranged it, which needn't be the lowest way. What is added can squeeze the spectators into the rest of a small cell, which can cost more than on a wide face at this coverage. Only a metal atom that is added, bare or in a complex, may bond to spectators, and not if one of its ligands is their like. Any other bond to one counts as another species, and so as another step. Whether such a layer would form, or last at a process's temperature, isn't tested here. Each reactant and product is at its lowest found, in a cell of its own with the whole layer. But Si3H8* was sought by landing the free molecule, so a lower form may lie behind a barrier. A path may pass through such a form, and the values still count from the given one.", "the_layer_alone_in_rev-vdW-DF2": {"copies_by_their_bonds": {"Cl to 1 Si": 9, "Cl to 1 Ni and 1 Si": 1}, "it_rebuilds_the_face": "It moves atoms of the slab by up to about 1.0 Å."}, "search": "The learned potential PET-MAD began 18 scans and 40 guesses with the bonds half made, tried tops in 112 further arrangements of the spectators, and refined the lowest. DFT tried 2 of its lowest paths, and a lower one may exist. Moves between sites, of the spectators too, are taken to be faster than the step.", "known_errors": ["Against 15 barriers of small molecules on Ru, Rh, Ir and NiAl, derived from measurements (three are those of functionals that match molecular beams, one of them RPBE), the mean absolute error was 0.41 eV (46% of the mean size) in rev-vdW-DF2, 0.50 (55%) in r²SCAN+rVV10, 0.35 (39%) in optB88-vdW and 0.16 (18%) in RPBE. On average rev-vdW-DF2 put the 7 from the gas 0.56 eV (77%) too low, the 5 splittings on the surface 0.29 eV (31%) too low and the 3 recombinations 0.28 eV (22%) too high. In rev-vdW-DF2, 29 differences between them of over 0.2 eV (0.87 on average) were 58% off, and 86% had the right sign. So rev-vdW-DF2 missed our pass mark (0.2 eV and 25%, with differences under 50% off and 85% right in sign). RPBE met it. Trends between faces are barely tested. No measured case had a halogen, a precursor or a large ligand, or was on Mo or a silicide.", "That check is of clean faces. Among spectators only two values were checked, water's binding among O on Ru and CO's barrier to burning among O on Rh (with 0.44 of a layer, against the measured 0.5), and the mean absolute error was 0.18 eV (20% of the mean size) in rev-vdW-DF2, 0.33 (37%) in r²SCAN+rVV10, 0.18 (21%) in optB88-vdW and 0.27 (30%) in RPBE. These are too few for a pass.", "A lower arrangement may exist. A fragment that is no step's reactant has seldom had such a start.", "Of 161 random states and tops on covered faces, a search twice as long from another seed found one lower by over 0.1 eV for 29 (18%), by 1.12 eV at most, and only a higher one for 25. It found one for 1 of the 2 that had none.", "In 14 random cases with no spin in the narrower cells, VASP's r²SCAN+rVV10 gave the saddles' heights over their two ends within 0.008 eV of this program's on average (1.0% of their mean size), and 0.04 eV at worst."], "outcome": "The top is a saddle that was converged on DFT's forces, with a negative curvature along its mode. DFT relaxations from its two sides gave the structures before and after it. Those could stop at 0.05 eV/Å, so either may be a shelf and no true minimum.", "top_above_the_reactants_eV": {"covered": {"rev-vdW-DF2": 1.58, "r²SCAN+rVV10": 1.64, "optB88-vdW": 1.7, "RPBE": 2.51, "range": "0.93 eV, 50% of their mean size (0.12 eV without RPBE)"}, "clean": {"rev-vdW-DF2": 0.74, "r²SCAN+rVV10": 0.71, "optB88-vdW": 0.82, "RPBE": 0.87}}, "top_above_the_free_molecule_eV": {"covered": {"rev-vdW-DF2": 1.21, "r²SCAN+rVV10": 1.27, "optB88-vdW": 1.18, "RPBE": 2.73, "range": "1.55 eV, 97% of their mean size (0.09 eV without RPBE)", "signs": "agree"}, "clean": {"rev-vdW-DF2": 0.21, "r²SCAN+rVV10": 0.2, "optB88-vdW": 0.19, "RPBE": 1.16}}, "top_above_the_products_eV": {"covered": {"rev-vdW-DF2": 0.82, "r²SCAN+rVV10": 0.92, "optB88-vdW": 0.9, "RPBE": 0.8, "range": "0.12 eV, 14% of their mean size (0.10 eV without RPBE)"}, "clean": {"rev-vdW-DF2": 1.46, "r²SCAN+rVV10": 1.65, "optB88-vdW": 1.52, "RPBE": 1.52}}, "reaction_energy_eV": {"covered": {"rev-vdW-DF2": 0.76, "r²SCAN+rVV10": 0.72, "optB88-vdW": 0.81, "RPBE": 1.72, "range": "1.00 eV, 100% of their mean size (0.09 eV without RPBE)", "signs": "agree"}, "clean": {"rev-vdW-DF2": -0.71, "r²SCAN+rVV10": -0.94, "optB88-vdW": -0.7, "RPBE": -0.65}}, "rise_of_the_top_from_the_clean_face_eV": {"rev-vdW-DF2": 1.0, "r²SCAN+rVV10": 1.08, "optB88-vdW": 1.0, "RPBE": 1.56, "range": "0.56 eV, 48% of their mean size (0.08 eV without RPBE)", "signs": "agree"}, "rates": {"about": "By transition-state theory, at kT/h over the highest in free energy of the top and the two sides, with no tunnelling, diffusion or count of equivalent paths. Where two fragments meet, a constant is per site, and is to be multiplied by both coverages. The adsorbate's atoms vibrate harmonically on a rigid slab, with imaginary modes and those under 50 cm⁻¹ raised to that, which understates the entropy of what is loosely bound. They leave out the layer's own vibrations and the entropy of its arrangements.", "°C": [200, 300, 400], "forward": {"rev-vdW-DF2_zero_point_change_to_the_top_eV": -0.07, "rev-vdW-DF2_prefactor_over_the_top_at_300_°C_per_s": "4.7e+11", "log10_rate_constant_per_s": {"rev-vdW-DF2": [-4.4, -1.6, 0.4], "r²SCAN+rVV10": [-5.1, -2.1, -0.1], "optB88-vdW": [-5.7, -2.7, -0.5], "RPBE": [-14.4, -9.8, -6.6], "range": [10.0, 8.2, 7.0], "range_without_RPBE": [1.3, 1.1, 0.9]}}, "backward": {"rev-vdW-DF2_zero_point_change_to_the_top_eV": -0.09, "rev-vdW-DF2_prefactor_over_the_top_at_300_°C_per_s": "1.7e+13", "log10_rate_constant_per_s": {"rev-vdW-DF2": [5.3, 6.8, 7.8], "r²SCAN+rVV10": [4.2, 5.9, 7.0], "optB88-vdW": [4.5, 6.1, 7.2], "RPBE": [5.6, 7.0, 8.0], "range": [1.4, 1.1, 1.0], "range_without_RPBE": [1.1, 0.9, 0.8]}}, "from_the_gas": {"about": "Of an ideal gas that is trapped at every collision, and then either leaves or takes this step, on 15 sites a nm². It assumes a free way to where the path begins, which may be a ready hole in the layer, so the real chance may be orders of magnitude lower.", "collisions_per_site_and_s_at_10_Pa": [8400.0, 7600.0, 7000.0], "log10_chance_per_collision_if_the_way_in_is_free": {"rev-vdW-DF2": [-17.3, -14.9, -13.3], "r²SCAN+rVV10": [-18.0, -15.5, -13.7], "optB88-vdW": [-17.0, -14.7, -13.1], "RPBE": [-33.5, -28.3, -24.6], "range": [16.5, 13.6, 11.5], "range_without_RPBE": [1.0, 0.8, 0.6]}}}, "in_rev-vdW-DF2": {"apart": {"Si3H8*": "it lies clear of the slab", "H*": "H to 1 Ni and 1 Si", "SiH3SiH2SiH2*": "Si to 1 Si"}, "along_the_path": {"before": {"eV_against_the_top_on_the_structures_mesh": -0.55, "parting_Si8–H10_Å": 1.54, "bonded": "no bond to the slab"}, "top": {"eV_against_the_top_on_the_structures_mesh": 0.0, "parting_Si8–H10_Å": 1.9, "bonded": "Si to 1 Si; H to 1 Si"}, "after": {"eV_against_the_top_on_the_structures_mesh": -0.59, "parting_Si8–H10_Å": 2.72, "bonded": "Si to 1 Si; H to 1 Ni and 1 Si"}}, "at_the_top": {"bonds_to_the_slab_Å": {"Si8–Si(s)": [2.56], "H10–Si(s)": [1.69]}, "own_bonds_Å": {"Si1–H2": 1.49, "Si1–H3": 1.49, "Si1–H4": 1.49, "Si1–Si5": 2.35, "Si5–H6": 1.49, "Si5–H7": 1.49, "Si5–Si8": 2.35, "Si8–H9": 1.49, "Si8–H10": 1.9, "Si8–H11": 1.49}, "bader_charge_e": -0.04, "bader_charges_e": {"Si1": 1.96, "Si5": 1.42, "Si8": 1.44}, "work_function_eV": {"the_layer_alone": 5.73, "with_it": 5.14}, "wavenumbers_cm-1": "901i 27 45 75 77 101 110 126 205 315 356 398 414 476 480 610 623 670 686 720 839 854 885 912 915 1306 2141 2144 2154 2160 2162 2199 2204", "to_the_nearest_spectators_Å": ["H9–Cl(l) 2.64", "H11–Cl(l) 2.79", "H6–Cl(l) 2.84"], "structure_Å": "Si1 0.00 0.00 5.34; H2 -0.28 -0.59 6.68; H3 -0.23 1.47 5.39; H4 1.42 -0.25 4.97; Si5 -1.37 -0.97 3.69; H6 -1.00 -2.40 3.49; H7 -2.83 -0.84 4.01; Si8 -0.81 0.44 1.90; H9 0.65 0.71 1.96; H10 -1.00 -0.74 0.42; H11 -1.59 1.70 2.04; Si(s) -0.89 0.56 -0.66; Cl(l) 3.16 0.15 1.39; Cl(l) -3.24 3.88 1.47; Cl(l) -0.80 -4.76 1.93"}}, "notes": ["In RPBE the reactant lies above the free molecule at this structure, so barriers and rates from that state mean little there."], "doubts": ["Some of these results are doubtful; see the notes after them."], "notes_on_the_results": {"doubts": ["Si3H8*, with the layer, moves an atom of the slab by about 1.03 Å, so it doesn't simply lie on the face as that was cut.", "H*, with the layer, moves an atom of the slab by about 1.37 Å, so it doesn't simply lie on the face as that was cut.", "SiH3SiH2SiH2*, with the layer, moves an atom of the slab by about 1.09 Å, so it doesn't simply lie on the face as that was cut.", "In rev-vdW-DF2 1 of 6 starts of SiH3SiH2SiH2* on the clean face didn't stay as they were. The lowest of those became SiH2SiH2* + SiH3*, 0.05 eV above the given state, which may be short-lived.", "The top, with the layer, moves an atom of the slab by about 1.11 Å, so it doesn't simply lie on the face as that was cut."]}, "run_times": ["a search for a fragment's layers with the learned potential PET-MAD (126 atoms): 3,204 s on 16 vCPUs (AMD EPYC).", "anneals by molecular dynamics, and relaxations with a learned potential, and not DFT (118 atoms): 46 s on one shared H100.", "relaxations with a learned potential, and not DFT (118 atoms): 1 s on one shared H100.", "rev-vdW-DF2 relaxation of a slab in our DFT code, 3 runs (118 atoms): 74 to 117 s each on 16 vCPUs (AMD EPYC).", "rev-vdW-DF2 single point on a slab in our DFT code, with a search for lower electronic states, 4 runs (118 to 129 atoms): 28 to 426 s each on 16 vCPUs (AMD EPYC).", "a search for a fragment's poses with the learned potential PET-MAD (119 atoms): 942 s on 16 vCPUs (AMD EPYC).", "a search for a step's saddles with the learned potential PET-MAD, 2 runs (119 to 129 atoms): 2,331 to 3,566 s each on 16 vCPUs (AMD EPYC).", "a search for a fragment's poses among spectators with the learned potential PET-MAD (129 atoms): 931 s on 16 vCPUs (AMD EPYC).", "rev-vdW-DF2 search for a saddle and its ends in our DFT code, with the learned potential PET-MAD choosing the steps (129 atoms): 1,310 s on 16 vCPUs (Intel Xeon).", "r²SCAN+rVV10 single point on a slab in our DFT code, with a search for lower electronic states, 2 runs (118 to 129 atoms): 184 to 213 s each on 16 vCPUs (AMD EPYC).", "optB88-vdW single point on a slab in our DFT code, with a search for lower electronic states, 2 runs (118 to 129 atoms): 62 to 100 s each on 16 vCPUs (AMD EPYC, Intel Xeon).", "RPBE single point on a slab in our DFT code, with a search for lower electronic states, 2 runs (118 to 129 atoms): 53 to 67 s each on 16 vCPUs (AMD EPYC, Intel Xeon).", "rev-vdW-DF2 force constants of an adsorbate by finite differences in our DFT code, 2 runs (129 atoms): 456 to 737 s each on 16 vCPUs (AMD EPYC)."]}